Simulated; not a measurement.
{"guest": "C", "face": "NiSi₂(111)", "about": "C in place of Ni, from the face inwards. That bears on whether it gathers at the face of a growing film of NiSi2, or is buried in it. The face was cut from the crystal with a = 5.44 Å, with Si outermost.", "method": "Plane-wave PAW DFT in VASP 6.6.1, with its usual datasets at 450 eV. rev-vdW-DF2 made the structures, from the proposals of the learned potential PET-MAD. RPBE, BEEF-vdW and r²SCAN+rVV10 are single points on those, with all lengths scaled to each one's own lattice. The face is an ideal one, in a small cell with no other defect, and energies are electronic unless they say otherwise. The slab is Ni16Si32, 10.9 Å thick with its lowest 16 atoms held, in a cell of 0.51 nm² by 24.5 Å. Its k-mesh is 3×3 for structures and 5×5 for energies, which are extrapolated from a Gaussian smearing of 0.2 eV, and have a dipole correction. The slab's runs have no spin, and each state was tested for a magnet from one start in rev-vdW-DF2. Against rev-vdW-DF2's, lengths are +0.8% in RPBE, +0.3% in BEEF-vdW, -1.0% in r²SCAN+rVV10. The guest is counted from CH4 less 2 H2, in the gas, and the atom that it replaces from ferromagnetic solid Ni, which needn't be in equilibrium with this compound.", "search": "One Ni atom was replaced in each of 2 of its planes. At each site, PET-MAD relaxed 32 starts up to 1.5 Å off the site, and DFT the lowest one or two that stayed within 2.4 Å of it and left the other atoms on theirs. Any structure in which whole planes of the film had slid was set aside, even if lower, since these values are for the unfaulted film. The guest may be lower between the atoms, on top of the face, or where a neighbour has filled the site, none of which is sought here, and nor is any barrier.", "known_errors": ["Our check against measurements, mostly quoted ones, had only lone atoms in pure metals, with no halogen and only two on a lattice site. It added the interstitials' zero-point energies. For the deepest H's energy against the enthalpy of solution in the bulk, in 14 cases (H), rev-vdW-DF2 was off by a mean 0.11 eV (24% of their mean size), and by 21% in the changes between them, which met our mark. The first figure is 42% in RPBE, 52% in BEEF-vdW and 23% in r²SCAN+rVV10. For the face's state against the deepest, beside the enthalpy of segregation, in 15 cases (C, S, Si and H), rev-vdW-DF2 was off by a mean 0.29 eV (23% of their mean size), and by 56% in the changes between them, which missed our mark. The first figure is 25% in RPBE, 25% in BEEF-vdW and 30% in r²SCAN+rVV10. Those on a lattice site were off by 0.70 eV (50%) and 0.75 eV (79%), against measurements that we had marked beforehand as weak.", "In random samples, the differences between a case's states and tops moved by a mean 0.01 eV (1% of their mean size) and at most 0.10 eV, in 174 cases, with two more k-points each way in rev-vdW-DF2. Lone atoms' formation energies then moved by a mean 0.01 eV (1% of their mean size) and at most 0.14 eV, in 171 cases. The Bader charges' grid wasn't tested.", "Our DFT code, a second code with its own datasets, differed on the energies between states and tops by a mean 0.02 eV (1% of their mean size) and at most 0.14 eV, in 122 cases, and in r²SCAN+rVV10 by a mean 0.02 eV (1% of their mean size) and at most 0.15 eV, in 122 cases. It didn't repeat the formation energies.", "On lattice sites, a larger slab moved those differences in rev-vdW-DF2 by a mean 0.11 eV (13% of their mean size) and at most 0.53 eV, in 18 cases, and the formation energies by a mean 0.09 eV (5% of their mean size) and at most 0.59 eV, in 20 cases.", "Between the atoms, a larger slab moved those differences in rev-vdW-DF2 by a mean 0.08 eV (4% of their mean size) and at most 0.37 eV, in 9 cases, and the formation energies by a mean 0.05 eV (4% of their mean size) and at most 0.20 eV, in 9 cases.", "With three times the starts, on the same potential, 1 of 119 states and 1 of 15 tops were new or over 0.05 eV lower."], "sites": [{"site_under_the_outermost_atoms_Å": 0.7, "the_guest_lies": "beside or over the vacancy, rather than in it", "formation_energy_eV": {"rev-vdW-DF2": 4.77, "RPBE": 5.14, "BEEF-vdW": 4.79, "r²SCAN+rVV10": 5.46, "range": "0.69 eV, 14% of their mean size", "signs": "agree"}, "energy_over_that_at_3.8_Å_eV": {"rev-vdW-DF2": -0.23, "RPBE": -0.24, "BEEF-vdW": -0.23, "r²SCAN+rVV10": -0.36, "range": "0.13 eV, 49% of their mean size", "signs": "agree"}, "in_rev-vdW-DF2": {"move_off_the_site_Å": 0.83, "height_over_the_clean_face's_outermost_atoms_Å": -1.27, "nearest_neighbours_Å": {"Si": [1.9, 1.9, 1.93, 1.97, 2.25]}, "bader_charge_e": -2.55, "largest_move_of_a_film_atom_Å": 0.78, "it_and_its_neighbours_Å": "C 0.00 0.00 -1.27; Si 0.32 -0.46 -3.09; Si -1.71 0.76 -1.64; Si -0.88 -1.27 -0.11; Si 0.30 1.53 -0.07; Si 2.24 0.24 -1.37"}}, {"site_under_the_outermost_atoms_Å": 3.8, "the_guest_lies": "beside or over the vacancy, rather than in it", "formation_energy_eV": {"rev-vdW-DF2": 5.0, "RPBE": 5.38, "BEEF-vdW": 5.02, "r²SCAN+rVV10": 5.82, "range": "0.82 eV, 15% of their mean size", "signs": "agree"}, "in_rev-vdW-DF2": {"move_off_the_site_Å": 1.27, "height_over_the_clean_face's_outermost_atoms_Å": -3.5, "nearest_neighbours_Å": {"Si": [1.84, 1.91, 1.95, 1.97]}, "bader_charge_e": -2.41, "largest_move_of_a_film_atom_Å": 0.74, "it_and_its_neighbours_Å": "C 0.00 0.00 -3.50; Si 1.43 -0.97 -2.86; Si 0.93 1.29 -4.56; Si -0.90 -1.42 -4.48; Si -0.72 0.28 -1.68"}}], "doubts": ["Some of these results are doubtful; see the notes after them."], "notes_on_the_results": {"doubts": ["The state at 3.8 Å has a whole plane of the film shifted sideways by 0.4 Å, so its energy may depend on the slab's size."]}, "run_times": ["rev-vdW-DF2 single points on a crystal at several volumes in VASP, 2 runs (1 to 3 atoms): 356 to 471 s each on 16 vCPUs (AMD EPYC).", "RPBE single points on a crystal at several volumes in VASP, 2 runs (1 to 3 atoms): 41 to 51 s each on 16 vCPUs (AMD EPYC).", "BEEF-vdW single points on a crystal at several volumes in VASP, 2 runs (1 to 3 atoms): 380 to 430 s each on 16 vCPUs (AMD EPYC).", "r²SCAN+rVV10 single points on a crystal at several volumes in VASP, 2 runs (1 to 3 atoms): 106 to 172 s each on 16 vCPUs (AMD EPYC).", "a search with the learned potential PET-MAD, 3 runs (48 atoms): 31 to 99 s each on 16 vCPUs (AMD EPYC).", "rev-vdW-DF2 relaxation of a slab in VASP, with the learned potential PET-MAD choosing the steps, 6 runs (48 atoms): 324 to 492 s each on 16 vCPUs (AMD EPYC).", "rev-vdW-DF2 single point on a slab in VASP, with Bader's charges by critic2, 4 runs (48 atoms): 242 to 542 s each on 16 vCPUs (AMD EPYC, Intel Xeon).", "RPBE, BEEF-vdW and r²SCAN+rVV10 single points on a slab in VASP, 3 runs (48 atoms): 1,421 to 1,618 s each on 16 vCPUs (AMD EPYC, Intel Xeon).", "rev-vdW-DF2 test for spin in VASP, 3 runs (48 atoms): 595 to 713 s each on 16 vCPUs (AMD EPYC).", "rev-vdW-DF2 relaxation of a molecule, and its single points in four functionals, in VASP, 2 runs (2 to 5 atoms): 132 to 153 s each on 16 vCPUs (AMD EPYC)."]}